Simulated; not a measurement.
{"formula": "La5PdBi2", "space_group": "Pnma", "property": "electric field gradients and quadrupole couplings", "method": {"name": "r²SCAN+rVV10", "program": "our DFT code", "known_error": "In our tests on 74 crystals, none a known magnet or with a U, 83 quadrupole couplings lay typically 10% from the measured ones, but small ones can be far off, and in four salts with nearly degenerate d orbitals Fe's Mössbauer splittings were mostly 1.6 to 3 times too large."}, "notes": ["The gradients are for atoms at rest. Vzz is the tensor's principal value of largest size. A coupling is the size of eQVzz/h, for the isotope's tabulated quadrupole moment Q (Stone, IAEA, INDC(NDS)-0833, 2021, and for Bi arXiv:2503.19488). A site's number counts its element's sites in the structure's order. The gradients are calculated with harder PAW data than usual, which can change the gradients at elements other than Bi by about a tenth.", "Spin–orbit coupling is left out, which can move the gradients at and beside Bi. In our tests it moved some heavy elements' by next to nothing, and Bi's in Bi₂Se₃ by over half.", "The gradient at Pd is what is left of large parts that cancel. In our repeats of gradients over 0.3 × 10²¹ V/m² that passed our other checks, our DFT code's and VASP's sizes differed by over a quarter at 3 of 36 sites of Pd and 12 of 55 of Pt.", "The gradients are those of the magnetic state, whose order, uneven filling of the orbitals or slight distortion can give a site a gradient or an asymmetry that the structure's symmetry forbids. Where it makes a site's atoms differ, the largest is given. An NQR line leaves out the hyperfine field of that order, which would split it."], "caution": "Some of these results are doubtful; see the notes after them.", "values": {"sites": {"La1": {"Vzz_1e21_V_per_m2": 12.6, "asymmetry": 0.53, "isotope": "139La", "quadrupole_coupling_size_MHz": 62.6, "highest_NQR_line_MHz": 13.0}, "La2": {"Vzz_1e21_V_per_m2": -2.68, "asymmetry": 0.85, "isotope": "139La", "quadrupole_coupling_size_MHz": 13.3, "highest_NQR_line_MHz": 2.64}, "La3": {"Vzz_1e21_V_per_m2": 2.82, "asymmetry": 0.13, "isotope": "139La", "quadrupole_coupling_size_MHz": 14.1, "highest_NQR_line_MHz": 3.01}, "La4": {"Vzz_1e21_V_per_m2": 6.1, "asymmetry": 0.87, "isotope": "139La", "quadrupole_coupling_size_MHz": 30.4, "highest_NQR_line_MHz": 5.98}, "Pd": {"Vzz_1e21_V_per_m2": 7.6, "asymmetry": 0.81, "isotope": "105Pd", "quadrupole_coupling_size_MHz": 121, "highest_NQR_line_MHz": 33.1}, "Bi": {"Vzz_1e21_V_per_m2": -14.3, "asymmetry": 0.22, "Vzz_axis": "at 45° to its shortest bond (to La)", "isotope": "209Bi", "quadrupole_coupling_size_MHz": 145, "highest_NQR_line_MHz": 24.1}}}, "structure": {"cell": {"a": 12.984, "b": 9.421, "c": 8.443}, "sites": [["La", "4c", 0.0007, 0.25, 0.0336], ["La", "4c", 0.2013, 0.25, 0.6315], ["La", "4c", 0.2926, 0.25, 0.1526], ["La", "8d", 0.0629, 0.5428, 0.3123], ["Pd", "4c", 0.0217, 0.25, 0.4064], ["Bi", "8d", 0.1749, 0.0059, 0.9248]], "relaxed_in": "r²SCAN+rVV10", "starting_structure": "a guess, made by putting other elements into another crystal's structure, and relaxing or resizing it with learned potentials"}, "ground_state": {"method": "r²SCAN+rVV10", "program": "our DFT code", "energy_above_hull_meV_per_atom": 18, "magnetic_order": "ferromagnetic", "kind_of_order_is_decided_in_this_method": false}, "notes_on_the_results": {"notes": ["By Löwdin's projections, Bi's p orbital along the axis of Vzz holds 1.27 electrons, and the two across it 1.25 each on average. These counts move charge from anions to cations, so they compare only between sites with like neighbours, and to about 0.03 electron. In our tests an imbalance of under 0.2 electron followed the gradient poorly.", "At La1, La2, La3, La4 and Pd, a coarser mesh of k-points may change the gradient by up to a quarter, or by 0.04 × 10²¹ V/m² where it is small.", "Where the asymmetry is near 1, Vzz's sign and axis say little.", "The remaining notes are on the crystal's structure and ground state.", "The magnetic order is undecided, since a rougher run with opposed spins, which are slight within the atomic spheres, ended near or below parallel spins and wasn't followed up. DFT often gives a metal weak moments that the real one lacks, so this one's may not be real."]}, "run_times": {"this_property": ["Our DFT code, r²SCAN+rVV10 single point with electric field gradients, 2 runs (32 atoms, spin-polarised, 800 eV cutoff): 27 min (72 k-points) and 29 min (96 k-points) on 16 vCPUs (Intel Xeon).", "Our DFT code, r²SCAN+rVV10 single point (32 atoms, 90 k-points, spin-polarised): 8.1 min on 16 vCPUs (Intel Xeon).", "Together these used 17 vCPU-hours."]}}